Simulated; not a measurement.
{"formula": "LuYO2(O2)", "space_group": "Cm", "property": "phonon spectrum", "method": {"name": "harmonic phonons by finite displacements in r²SCAN", "program": "The DFT code for the forces and phonopy 4.13 for the interpolation, with our own scripts for the force constants and sums", "known_error": "In our tests of r²SCAN on insulators without moments, the highest optical frequency at Γ, without any longitudinal shift, was typically 1.3% from the measured one (91 crystals) and the entropy at 298 K 1.2% (62), with nine in ten within about 6 and 4%, but one soft polar mode was 30% too low."}, "notes": ["The force constants are from frozen waves at 14 distinct wavevectors, on a superlattice that is at least 14 Å across.", "The LO–TO splitting is from Born charges and ε∞ found by perturbation theory with r²SCAN.", "The sums over the modes are given whether or not the crystal survives to each temperature, and leave out anharmonicity and thermal expansion.", "An instability between the calculated wavevectors could be missed, as could a weak one to a uniform strain.", "The Debye temperature is that of a Debye spectrum with the same mean frequency, and can lie far from the usual one, which rests on the sound waves.", "The dispersion's lines are in the reciprocal axes of the conventional cell, and run from Γ up to the wave that doubles the primitive cell. A point with * is interpolated, which is least sure for the lowest branches, and can make a real mode imaginary. At ζ = 0 the longitudinal modes have their shift for that direction.", "Wavevectors q are in the reciprocal axes of the conventional cell.", "The remaining notes are on the crystal's structure and ground state.", "The gap in r²SCAN is typically 20 to 30% too narrow, by our tests."], "values": {"has_imaginary_modes": false, "highest_frequency_cm-1": 909, "optical_frequencies_at_gamma_cm-1": [122, 128, 235, 253, 283, 307, 366, 370, 399, 427, 438, 463, 469, 477, 909], "frequencies_at_zone_boundary_cm-1": {"q = (0, 0, 1/2)": [70, 72, 106, 115, 129, 179, 250, 281, 358, 371, 398, 430, 439, 444, 464, 480, 554, 909], "q = (1/2, 1/2, 0)": [89, 130, 160, 171, 188, 251, 274, 300, 314, 348, 369, 384, 403, 417, 470, 519, 543, 898], "q = (1, 0, 0)": [96, 122, 154, 162, 206, 257, 281, 327, 343, 343, 347, 380, 392, 407, 434, 536, 569, 890], "q = (1, 0, 1/2)": [105, 118, 139, 151, 217, 262, 282, 313, 315, 353, 368, 382, 394, 407, 434, 540, 566, 889], "q = (1/2, 1/2, 1/2)": [105, 115, 137, 153, 211, 249, 275, 294, 324, 357, 374, 384, 393, 407, 469, 519, 548, 899]}, "dispersion_cm-1": {"(ζ, 0, 0)": {"ζ = 0": [0, 0, 0, 122, 128, 235, 283, 300, 310, 368, 370, 399, 438, 462, 468, 476, 590, 909], "ζ = 1/4*": [39, 44, 70, 126, 149, 230, 289, 299, 314, 370, 370, 393, 419, 439, 456, 514, 586, 906], "ζ = 1/2": [70, 83, 127, 137, 192, 220, 293, 304, 326, 363, 366, 382, 392, 436, 438, 535, 578, 899], "ζ = 3/4*": [90, 110, 149, 158, 206, 240, 285, 319, 335, 352, 352, 380, 392, 415, 435, 538, 571, 893], "ζ = 1": [96, 122, 154, 162, 206, 257, 281, 327, 343, 343, 347, 380, 392, 407, 434, 536, 569, 890]}, "(0, ζ, 0)": {"ζ = 0": [0, 0, 0, 122, 128, 235, 253, 307, 334, 366, 371, 427, 436, 463, 469, 477, 568, 909], "ζ = 1/4*": [65, 76, 115, 140, 181, 219, 258, 304, 312, 360, 381, 387, 420, 447, 476, 508, 554, 906], "ζ = 1/2": [115, 126, 157, 183, 191, 245, 276, 289, 297, 359, 374, 391, 402, 411, 482, 523, 530, 899], "ζ = 3/4*": [126, 131, 153, 194, 209, 237, 288, 298, 305, 364, 366, 373, 391, 409, 461, 536, 546, 892], "ζ = 1": [96, 122, 154, 162, 206, 257, 281, 327, 343, 343, 347, 380, 392, 407, 434, 536, 569, 890]}, "(0, 0, ζ)": {"ζ = 0": [0, 0, 0, 122, 128, 236, 253, 283, 366, 370, 399, 424, 438, 439, 463, 477, 556, 909], "ζ = 1/8*": [24, 25, 39, 120, 127, 230, 253, 283, 364, 370, 399, 426, 438, 440, 464, 477, 555, 909], "ζ = 1/4*": [45, 48, 76, 116, 124, 214, 252, 282, 361, 371, 398, 428, 439, 442, 464, 478, 555, 909], "ζ = 3/8*": [63, 65, 109, 110, 120, 193, 251, 281, 359, 371, 398, 429, 439, 444, 465, 480, 554, 909], "ζ = 1/2": [70, 72, 106, 115, 129, 179, 250, 281, 358, 371, 398, 430, 439, 444, 464, 480, 554, 909]}}, "density_of_states": {"bin_width_cm-1": 50, "percent_of_modes": [0, 5, 12, 7, 7, 10, 9, 18, 9, 5, 8, 3, 0, 0, 0, 0, 0, 3, 2]}, "mean_frequency_cm-1": 344, "mean_frequency_by_element_cm-1": {"Lu": 141, "Y": 205, "O": 429}, "debye_temperature_of_the_mean_frequency_K": 659, "widest_gap_cm-1": 300, "branch_groups": [{"branches": 17, "range_cm-1": [0, 589], "kinetic_energy_percent": {"O": 65, "Lu": 18, "Y": 18}}, {"branches": 1, "range_cm-1": [889, 909], "kinetic_energy_percent": {"O": 100}}], "zero_point_energy_meV_per_atom": 63.9, "vibrational_free_energy_meV_per_atom": {"50 K": 64, "100 K": 62, "200 K": 54, "298 K": 37, "600 K": -50, "1000 K": -222}, "vibrational_entropy_J_per_K_mol_atoms": {"50 K": 1.1, "100 K": 4.5, "200 K": 12.5, "298 K": 19.6, "600 K": 34.8, "1000 K": 47.0}, "isochoric_heat_capacity_J_per_K_mol_atoms": {"50 K": 2.6, "100 K": 7.7, "200 K": 15.7, "298 K": 19.5, "600 K": 23.3, "1000 K": 24.3}, "isochoric_specific_heat_at_298_K_J_per_g_K": 0.358, "mean_on_site_force_constant_N_per_m": {"Lu": 252, "Y": 261, "O": 201}, "rms_displacement_along_one_axis_at_298_K_Å": {"Lu": 0.061, "Y": 0.062, "O": 0.074}, "rms_displacement_along_one_axis_at_0_K_Å": {"Lu": 0.029, "Y": 0.033, "O": 0.054}, "rms_displacement_by_axis_at_298_K_Å": {"Lu": {"a": 0.062, "b": 0.061, "c": 0.06}, "Y": {"a": 0.063, "b": 0.06, "c": 0.061}, "O": {"a": 0.071, "b": 0.076, "c": 0.075}}}, "structure": {"cell": {"a": 6.77, "b": 3.65, "c": 6.103, "beta": 96.04}, "sites": [["Lu", "2a", 0, 0, 0], ["Y", "2a", 0.3635, 0, 0.457], ["O", "2a", 0.0346, 0, 0.3693], ["O", "2a", 0.327, 0, 0.0773], ["O", "2a", 0.5872, 0, 0.7842], ["O", "2a", 0.7745, 0, 0.6817]], "relaxed_in": "r²SCAN", "starting_structure": "a calculated one from the Alexandria database"}, "ground_state": {"method": "r²SCAN", "program": "dft", "energy_above_hull_meV_per_atom": 17, "magnetic_order": "none"}, "notes_on_the_results": {"notes": ["The optical frequencies at Γ are without the shift of the longitudinal modes, which takes none above the highest.", "The zone's boundary is listed only where a wave doubles the cell. The softest mode there has 81% of its kinetic energy on Lu, and moves the atoms mostly along b. Lu moves furthest."]}, "run_times": {"this_property": ["r²SCAN single point, 211 runs: from 8 s (6 atoms, 128 k-points) to 40 s (24 atoms, 32 k-points) on 4 vCPUs (AMD EPYC), summing to 85 min.", "r²SCAN DFPT permittivity and Born charges with their ground state (6 atoms, 128 k-points, further k-points of its own for the field's response): 6 s on 16 vCPUs (AMD EPYC).", "phonopy, phonon spectrum and thermal properties from given force constants (6 atoms): 3 s on 4 vCPUs (Intel Xeon).", "phonopy, phonon density of states from given force constants (6 atoms): 2 s on 4 vCPUs (Intel Xeon).", "phonopy, phonon dispersion from given force constants (6 atoms): 1 s on 4 vCPUs (Intel Xeon).", "Together these used 5.7 vCPU-hours."]}}